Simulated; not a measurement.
{"formula": "Sr2Mg2P3", "space_group": "C2/m", "property": "orbital make-up of the electronic states", "method": {"name": "r²SCAN, with Löwdin's projections of the states", "program": "our DFT code", "known_error": "In our tests on 61 crystals, our DFT code and VASP agreed within 0.05 eV on a centre and 1 point on a share nine times in ten, but another choice of orbitals often changes a share by 10 to 60% of itself, and typically moves a centre by 0.1 eV, or by 0.3 for an early metal's d and 0.7 for a metal's p."}, "notes": ["Our DFT code projects the states on free atoms' orbitals, made orthogonal by Löwdin's method, and our own script averages over energy, so counts and shares are approximate.", "A shell's centre is the mean energy of the middle 80% of its filled states, over all its element's atoms, and its marks are the means around their 10% and 90% points. Its count includes its share of the bonds, so a formally empty shell has one too.", "Energies are from the valence-band top, and states are counted down to −17 eV. A shell may have gaps between its marks, so its centre is a mean and needn't be a level. Weight in a distant band can pull a mark far out, and the centre too.", "The shares of the highest filled and the lowest empty state are means over any states that are degenerate with them. Those within 0.3 eV can differ, since a flatter band nearby can outweigh that state.", "The rest of the states lies in shells that aren't named, such as most elements' outer s, or in no orbital, as between the atoms. Most metals' empty p shells aren't projected on, so their neighbours' counts and shares take in part of that weight.", "The empty d shell of Sr is projected on for the shares, and not for the counts.", "The d shell of Sr is wide enough to take in part of the neighbours' states, so its weight in the filled states can be too high."], "values": {"filled_shells": {"P 3p": {"electrons_per_atom": 4.8, "centre_eV": -2.37, "lower_mark_eV": -4.0, "upper_mark_eV": -1.0}}, "shares_within_0.3_eV_of_the_valence_band_top_percent": {"P 3p": 78, "Sr 4d": 19, "the rest": 3}, "shares_within_0.3_eV_of_the_conduction_band_bottom_percent": {"Sr 4d": 54, "P 3p": 24, "the rest": 22}, "shares_of_the_highest_filled_state_percent": {"P 3p": 84, "Sr 4d": 13, "the rest": 2}, "shares_of_the_lowest_empty_state_percent": {"Sr 4d": 61, "P 3p": 21, "the rest": 19}}, "structure": {"cell": {"a": 16.12, "b": 4.31, "c": 12.034, "beta": 126.3}, "sites": [["Sr", "4i", 0.1151, 0, 0.4643], ["Sr", "4i", 0.2285, 0, 0.8295], ["Mg", "4i", 0.0883, 0, 0.1552], ["Mg", "4i", 0.4604, 0, 0.1834], ["P", "4i", 0.1152, 0, 0.9633], ["P", "4i", 0.3481, 0, 0.6992], ["P", "4i", 0.4326, 0, 0.3856]], "relaxed_in": "r²SCAN", "starting_structure": "a calculated one from the Alexandria database"}, "ground_state": {"method": "r²SCAN", "program": "our DFT code", "energy_above_hull_meV_per_atom": 32, "magnetic_order": "none"}, "notes_on_the_results": {"notes": ["The remaining notes are on the crystal's structure and ground state.", "At its size, the gap in r²SCAN is typically 20 to 40% too narrow, by our tests, and can be under half the real one."]}, "run_times": {"this_property": ["Our DFT code, r²SCAN single point with density of states, 2 runs (14 atoms, 7×7×7 k-mesh, 14×14×14 k-mesh for the density of states): 95 s to 1.8 min each on 16 vCPUs (AMD EPYC).", "Of these, the runs added for the analysis of the shells (methods run: r²SCAN) used 29 vCPU-minutes.", "Of these, the runs added for the analysis of the band edges (methods run: r²SCAN) used 25 vCPU-minutes.", "A calculation may also rest on runs that weren't added for it."]}}